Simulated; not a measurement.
{"formula": "Ti5Ga2Si", "space_group": "I4/mcm", "property": "magnetic ground state among collinear orders", "method": {"name": "r²SCAN", "program": "dft", "known_error": "On metals with no moment on V to Ni or in an f shell in our tests, it told rightly whether a magnet has a net moment or is an antiferromagnet in 4 of 7, gave moments to 7 of 18 that have no magnetic order, and made weak magnets' moments several times too large. Its competing phases and elements may have used any of our builds. Put on one zero, their energies agreed within 0.13 meV per atom in nine of ten, but about one magnetic run in fifty ended in another state."}, "notes": ["The moments are spins alone, and a site's is that within a sphere whose radius is about 0.4 of its atom's shortest bond.", "A label such as Ti1 counts that element's sites, in the structure's order.", "r²SCAN can give a metal moments that are too large, or that the real one lacks, and can choose the wrong order."], "caution": "Some of these results are doubtful; see the notes after them.", "values": {"magnetic_order": "ferromagnetic", "kind_of_order_is_decided_in_this_method": true, "net_moment_μB_per_formula_unit": 4.16, "magnetisation_T": 0.37, "site_moments_μB": {"Ti1": 0.85, "Ti2": 0.56, "Ga": -0.03, "Si": -0.08}, "spin_polarisation_at_fermi_level_percent": -8, "list_of_orders": [{"order": "parallel spins", "energy_meV_per_magnetic_atom": 0}, {"order": "spins opposed in none of the Ti2–Ti2 pairs at 2.70 Å, all at 3.13 Å and none at 3.56 Å (0.6 μB on only 4/5 of the Ti)", "energy_meV_per_magnetic_atom": 10.5}, {"order": "spins opposed in none of the Ti2–Ti2 pairs at 2.70 Å, none of the Ti1–Ti2 pairs at 3.07 Å, none of the Ti2–Ti2 pairs at 3.13 Å, none at 3.56 Å and half of the Ti1–Ti1 pairs at 4.75 Å (0.6 to 0.9 μB on only 3/5 of the Ti)", "energy_meV_per_magnetic_atom": 21}, {"order": "spins opposed in all of the Ti2–Ti2 pairs at 2.70 Å, none of the Ti1–Ti2 pairs at 3.07 Å, all of the Ti2–Ti2 pairs at 3.13 Å, none at 3.56 Å and none of the Ti1–Ti1 pairs at 4.75 Å (0.2 to 0.9 μB on Ti)", "energy_meV_per_magnetic_atom": 41}]}, "structure": {"cell": {"a": 6.712, "c": 11.499}, "sites": [["Ti", "4c", 0, 0, 0], ["Ti", "16l", 0.1668, 0.6668, 0.1549], ["Ga", "8h", 0.3684, 0.8684, 0], ["Si", "4a", 0, 0, 0.25]], "relaxed_in": "r²SCAN", "starting_structure": "a calculated one from the Alexandria database"}, "ground_state": {"method": "r²SCAN", "program": "dft", "energy_above_hull_meV_per_atom": 79}, "notes_on_the_results": {"notes": ["By their coarse meshes of k-points, the list's energies can be several meV off.", "The polarisation is averaged over about 0.1 eV, and is negative since it favours the minority spin.", "This is the lowest state found from 18 collinear starts. The list's distances and energies, per Ti, are from rougher runs with fewer k-points, on the structure relaxed from parallel spins. With the two compared states relaxed and with the full k-points, the best other state lies 9.2 meV per Ti higher. The list leaves out further states, from +22 up."]}}